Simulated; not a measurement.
{"formula": "CoC2O4·2H2O", "space_group": "C2/c", "property": "orbital make-up of the electronic states", "method": {"name": "r²SCAN+U+rVV10 (U = 2.3 eV on Co), with Löwdin's projections of the states", "program": "our DFT code", "known_error": "In our tests on eleven compounds of Cr to Ni, VASP's U, which acts on other orbitals than our DFT code's, gave the d states 1 to 9 points more of the valence edge, in one made the lowest empty state another band's, and moved the d states' centre up by up to 0.4 eV and the anion's p down by up to 0.6 in the five where those were compared, while another choice of orbitals often changes a share by 10 to 60% of itself."}, "notes": ["Our DFT code projects the states on free atoms' orbitals, made orthogonal by Löwdin's method, and our own script averages over energy, so counts and shares are approximate.", "A shell's centre is the mean energy of the middle 80% of its filled states, over all its element's atoms, and its marks are the means around their 10% and 90% points. Its count includes its share of the bonds, so a formally empty shell has one too.", "Energies are from the valence-band top, and states are counted down to −12 eV. A shell may have gaps between its marks, so its centre is a mean and needn't be a level. Weight in a distant band can pull a mark far out, and the centre too.", "The U lowers the filled states of the shell that it acts on and raises the empty ones, so these figures depend on its size.", "The shares of the highest filled and the lowest empty state are means over any states that are degenerate with them. Those within 0.3 eV can differ, since a flatter band nearby can outweigh that state.", "The rest of the states lies in shells that aren't named, such as most elements' outer s, or in no orbital, as between the atoms. Most metals' empty p shells aren't projected on, so their neighbours' counts and shares take in part of that weight.", "The remaining notes are on the crystal's structure and ground state.", "In our tests on oxides, the gap in r²SCAN with a U missed measured ones by 0.5 eV on average, and was about as often too wide as too narrow.", "r²SCAN+U+rVV10 can choose the wrong magnetic order, or give one to a crystal that really has none."], "caution": "Some of these results are doubtful; see the notes after them.", "structure": {"cell": {"a": 11.061, "b": 5.441, "c": 9.382, "beta": 124.47}, "sites": [["Co", "4e", 0, 0.0605, 0.25], ["H", "8f", 0.1681, 0.1531, 0.1434], ["H", "8f", 0.2307, 0.3784, 0.6522], ["C", "8f", 0.0511, 0.4382, 0.8505], ["O", "8f", 0.0885, 0.3565, 0.4247], ["O", "8f", 0.0888, 0.2327, 0.9235], ["O", "8f", 0.1837, 0.0559, 0.2403]], "relaxed_in": "r²SCAN+U+rVV10 (U = 2.3 eV on Co)", "starting_structure": "a measured one from the Crystallography Open Database"}, "values": {"filled_shells": {"Co 3d": {"electrons_per_atom": 7.2, "centre_eV": -2.14, "lower_mark_eV": -5.1, "upper_mark_eV": -0.2}, "H 1s": {"electrons_per_atom": 0.4, "centre_eV": -7.72, "lower_mark_eV": -8.8, "upper_mark_eV": -4.5}, "C 2p": {"electrons_per_atom": 1.9, "centre_eV": -7.07, "lower_mark_eV": -11.4, "upper_mark_eV": -3.3}, "O 2p": {"electrons_per_atom": 4.8, "centre_eV": -4.35, "lower_mark_eV": -8.2, "upper_mark_eV": -1.4}}, "shares_within_0.3_eV_of_the_valence_band_top_percent": {"Co 3d": 74, "O 2p": 23, "C 2p": 1, "the rest": 1}, "shares_within_0.3_eV_of_the_conduction_band_bottom_percent": {"C 2p": 41, "O 2p": 41, "Co 3d": 14, "the rest": 4}, "shares_of_the_highest_filled_state_percent": {"Co 3d": 67, "O 2p": 29, "C 2p": 2, "the rest": 2}, "shares_of_the_lowest_empty_state_percent": {"O 2p": 46, "C 2p": 46, "H 1s": 2, "the rest": 6}}, "ground_state": {"method": "r²SCAN+U+rVV10", "program": "our DFT code", "energy_above_hull_meV_per_atom": 41, "magnetic_order": "antiferromagnetic"}, "notes_on_the_results": {"notes": ["What a shell has below the lowest energy that is counted, as in the 2s bands of N, O and F, is left out, so its count can be short. That limit may run through a band here, so the marks and centres of C 2p may depend on it.", "The remaining notes are on the crystal's structure and ground state.", "Its volume ends 6% smaller than in the measured structure from which it began. The calculation leaves out thermal and zero-point expansion.", "The electrons with a U may settle in several states, and this is the lowest that a search found in this cell."]}, "run_times": {"this_property": ["Our DFT code, r²SCAN+U+rVV10 single point with density of states (52 atoms, 48 k-points, 378-point k-mesh for the density of states, spin-polarised): 10 min on 16 vCPUs (AMD EPYC)."]}}